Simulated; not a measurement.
{"formula": "RbCoBr3", "space_group": "P6_3/mmc", "property": "magnetic ground state among collinear orders", "method": {"name": "r²SCAN+U+rVV10 (U = 2.3 eV on Co)", "program": "dft", "known_error": "On oxides and halides with a U in our tests, it told rightly whether a magnet has a net moment or is an antiferromagnet in 158 of 184, missed measured ordered moments by 0.3 μB on average, and gave an order to 10 of 11 that really have none. Its competing phases and elements may have used any of our builds. Put on one zero, their energies agreed within 0.13 meV per atom in nine of ten, but about one magnetic run in fifty ended in another state."}, "notes": ["The moments are spins alone, and a site's is that within a sphere whose radius is about 0.4 of its atom's shortest bond.", "In our tests on five chlorides and bromides, the gap in r²SCAN with a U was up to 1.5 eV too narrow."], "caution": "Some of these results are doubtful; see the notes after them.", "values": {"magnetic_order": "antiferromagnetic", "kind_of_order_is_decided_in_this_method": true, "net_moment_μB_per_formula_unit": 0.0, "site_moments_μB": {"Co": [2.65, -2.65]}, "list_of_orders": [{"order": "the ground state's order (spins opposed in all of the Co–Co pairs at 3.11 Å and 2/3 at 7.34 Å)", "energy_meV_per_magnetic_atom": -7.3}, {"order": "spins opposed in all of the Co–Co pairs at 3.11 Å and none at 7.34 Å", "energy_meV_per_magnetic_atom": -5.9}, {"order": "spins opposed in half of the Co–Co pairs at 3.11 Å and 2/3 at 7.34 Å", "energy_meV_per_magnetic_atom": -5.3}, {"order": "spins opposed in half of the Co–Co pairs at 3.11 Å and none at 7.34 Å", "energy_meV_per_magnetic_atom": -3.3}, {"order": "parallel spins", "energy_meV_per_magnetic_atom": 0}]}, "structure": {"cell": {"a": 7.347, "c": 6.195}, "sites": [["Rb", "2c", "1/3", "2/3", 0.25], ["Co", "2a", 0, 0, 0], ["Br", "6h", 0.836, 0.672, 0.25]], "relaxed_in": "r²SCAN+U+rVV10 (U = 2.3 eV on Co)", "starting_structure": "a calculated one from the Materials Project"}, "ground_state": {"method": "r²SCAN+U+rVV10", "program": "dft", "energy_above_hull_meV_per_atom": 4}, "notes_on_the_results": {"notes": ["By their coarse meshes of k-points, the list's energies can be several meV off.", "Spins are opposed in all of the Co–Co pairs at 3.10 Å. The spins form alternating (102) layers, 2.8 Å apart.", "This is the lowest state found from seven collinear starts. The list's distances and energies, per Co, are from rougher runs with fewer k-points, on the structure relaxed from parallel spins. With the two compared states relaxed and with the full k-points, this state lies 7.7 meV per Co below parallel spins. The list leaves out further states, from −2.7 up.", "The electrons with a U may settle in several states, and this is the lowest that a search found in this cell."]}}